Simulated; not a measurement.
{"formula": "YCd3", "space_group": "Cmcm", "property": "orbital make-up of the electronic states", "method": {"name": "r²SCAN, with Löwdin's projections of the states", "program": "our DFT code", "known_error": "In our tests on 61 crystals, our DFT code and VASP agreed within 0.05 eV on a centre and 1 point on a share nine times in ten, but another choice of orbitals often changes a share by 10 to 60% of itself, and typically moves a centre by 0.1 eV, or by 0.3 for an early metal's d and 0.7 for a metal's p."}, "notes": ["Our DFT code projects the states on free atoms' orbitals, made orthogonal by Löwdin's method, and our own script averages over energy, so counts and shares are approximate.", "A shell's centre is the mean energy of the middle 80% of its filled states, over all its element's atoms, and its marks are the means around their 10% and 90% points. Its count includes its share of the bonds, so a formally empty shell has one too.", "In our tests against measurement (in arXiv:1505.05245 and arXiv:2007.11150), r²SCAN put the d states of Zn and Cd 1.6 to 3.2 eV too high.", "Energies are from the Fermi level, and states are counted down to −17 eV. A shell may have gaps between its marks, so its centre is a mean and needn't be a level. Weight in a distant band can pull a mark far out, and the centre too.", "Densities of states are of both spins, and are converged to about 5%, except beside narrow peaks and in dips. Those at the Fermi level are averaged over about 0.1 eV, so beside a steep edge they take in its tail.", "The rest of the states lies in shells that aren't named, such as most elements' outer s, or in no orbital, as between the atoms. Most metals' empty p shells aren't projected on, so their neighbours' counts and shares take in part of that weight.", "The d shell of Y is wide enough to take in part of the neighbours' states, so its weight in the filled states and at the Fermi level can be too high."], "structure": {"cell": {"a": 7.044, "b": 10.934, "c": 4.845}, "sites": [["Y", "4c", 0, 0.1389, 0.25], ["Cd", "4c", 0, 0.6732, 0.25], ["Cd", "8g", 0.2153, 0.4076, 0.25]], "relaxed_in": "r²SCAN", "starting_structure": "a measured one from the Crystallography Open Database"}, "values": {"filled_shells": {"Y 4d": {"electrons_per_atom": 2.8, "centre_eV": -1.61, "lower_mark_eV": -5.1, "upper_mark_eV": -0.2}, "Cd 4d": {"electrons_per_atom": 10.0, "centre_eV": -9.1, "lower_mark_eV": -9.6, "upper_mark_eV": -8.6}}, "states_at_the_fermi_level_per_eV_per_atom": 0.46, "mean_states_per_eV_per_atom_in_ranges_from_the_fermi_level": {"−1.5 to 0 eV": 0.51, "−0.3 to 0 eV": 0.56, "0 to 0.3 eV": 0.43, "0 to 1.5 eV": 0.45}, "shares_at_the_fermi_level_percent": {"Y 4d": 60, "Cd 4d": 2, "the rest": 38}, "states_at_the_fermi_level_per_eV_per_atom_of_its_element": {"Y 4d": 1.09, "Cd 4d": 0.01}}, "ground_state": {"method": "r²SCAN", "program": "our DFT code", "energy_above_hull_meV_per_atom": 0, "magnetic_order": "none"}, "notes_on_the_results": {"notes": ["Within 1.5 eV of the Fermi level the density of states, per eV and atom and averaged over about 0.1 eV, is highest (0.66) at −0.75 eV. Within 1.5 eV of the Fermi level it is lowest (0.37) at +0.65 eV."]}, "run_times": {"this_property": ["Our DFT code, r²SCAN single point with density of states (8 atoms, 288 k-points, 1,694-point k-mesh for the density of states): 21 s on 16 vCPUs (AMD EPYC)."]}}